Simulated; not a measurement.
{"series": "dissociative adsorption, as the cover of the other sites changes (reaction: SiH₄(g) → SiH₃* + H*; crystal: Si; face: (001)-2×1 with rebonded SB steps; at the two atoms of the upper terrace's last dimer (bare Si and bare Si))", "what_changes": "the cover of the other sites", "about": "These values are gathered from the members' own records, and the series may have further members that aren't given here. A pair of members is compared in the methods that have both. The methods disagree on it if two put it in opposite orders, each by more than any stated margin, and it's otherwise too close to tell if one is within that margin. Signs are counted likewise. A percentage is null where the mean size is within the margin. Agreement between methods doesn't show that they're right.", "quantities": [{"quantity": "the barrier from the lowest earlier minimum on the surface to the saddle, in eV", "methods_and_checks": [{"for": ["H"], "about": "Plane-wave PAW DFT on slabs in the DFT code, with no zero-point terms. A learned potential proposed the structures, r²SCAN+rVV10 converged them, and any other method is a single point on those. This sort of step missed our check against measurements. Against 3 measured activation energies of hydrides' and HCl's sticking on Si(001) and Ge(001), with zero-point terms added and the lowest of our mechanisms for each, r²SCAN+rVV10 was off by 0.33 eV on average (98% of their mean size), and too low in each. On the same structures the error was 0.26 eV (77%) in HSE06-D3(BJ), 0.21 eV (62%) in rev-vdW-DF2, 0.19 eV (57%) in RPBE. An apparent activation energy of sticking is only a rough measure of the saddle's energy from the gas. RPBE has no dispersion term, so can put a state that dispersion binds, as it does a large adsorbed molecule, far too high. The methods' agreement is therefore also counted without it. A value “on a cluster” is a hybrid's on the slab, corrected to the named method on a cluster that is cut from it, and so isn't independent of that hybrid's."}, {"for": ["none"], "about": "Plane-wave PAW DFT on slabs in the DFT code, with no zero-point terms. A learned potential proposed the structures, r²SCAN+rVV10 converged them, and any other method is a single point on those. This sort of step missed our check against measurements. Against 3 measured activation energies of hydrides' and HCl's sticking on Si(001) and Ge(001), with zero-point terms added and the lowest of our mechanisms for each, r²SCAN+rVV10 was off by 0.33 eV on average (98% of their mean size), and too low in each. On the same structures the error was 0.26 eV (77%) in HSE06-D3(BJ), 0.21 eV (62%) in rev-vdW-DF2, 0.19 eV (57%) in RPBE. An apparent activation energy of sticking is only a rough measure of the saddle's energy from the gas. RPBE has no dispersion term, so can put a state that dispersion binds, as it does a large adsorbed molecule, far too high. The methods' agreement is therefore also counted without it."}], "members": [{"member": "H", "r²SCAN+rVV10": 0.21, "CCSD(T) on a cluster": 0.48, "HSE06-D3(BJ)": 0.22, "rev-vdW-DF2": 0.27, "RPBE": 0.14, "ωB97M-V on a cluster": 0.3}, {"member": "none", "note": "Its own record lists a doubt.", "r²SCAN+rVV10": 0.38, "HSE06-D3(BJ)": 0.37, "rev-vdW-DF2": 0.43, "RPBE": 0.25}], "agreement": {"margin": 0.03, "all methods but CCSD(T) on a cluster and RPBE and ωB97M-V on a cluster": {"on_each_member's_sign": {"agree": 2, "disagree": 0}, "on_each_pair's_order": {"agree": 1, "disagree": 0}}, "all methods": {"on_each_member's_sign": {"agree": 2, "disagree": 0}, "on_each_pair's_order": {"agree": 1, "disagree": 0}}, "HSE06-D3(BJ) against r²SCAN+rVV10": {"on_each_member's_sign": {"agree": 2, "disagree": 0}, "on_each_pair's_order": {"agree": 1, "disagree": 0}, "mean_difference": 0.0, "mean_absolute_difference_as_percent_of_the_mean_size": 3.4, "mean_absolute_difference_in_changes_between_members_as_percent_of_their_mean_size": 11.8}, "rev-vdW-DF2 against r²SCAN+rVV10": {"on_each_member's_sign": {"agree": 2, "disagree": 0}, "on_each_pair's_order": {"agree": 1, "disagree": 0}, "mean_difference": 0.055, "mean_absolute_difference_as_percent_of_the_mean_size": 18.6, "mean_absolute_difference_in_changes_between_members_as_percent_of_their_mean_size": 5.9}, "RPBE against r²SCAN+rVV10": {"on_each_member's_sign": {"agree": 2, "disagree": 0}, "on_each_pair's_order": {"agree": 1, "disagree": 0}, "mean_difference": -0.1, "mean_absolute_difference_as_percent_of_the_mean_size": 33.9, "mean_absolute_difference_in_changes_between_members_as_percent_of_their_mean_size": 35.3}}}, {"quantity": "the largest rise on the whole way from the reactants to the products, any desorption included, in eV", "methods_and_checks": [{"for": ["H"], "about": "Plane-wave PAW DFT on slabs in the DFT code, with no zero-point terms. A learned potential proposed the structures, r²SCAN+rVV10 converged them, and any other method is a single point on those. This sort of step missed our check against measurements. Against 3 measured activation energies of hydrides' and HCl's sticking on Si(001) and Ge(001), with zero-point terms added and the lowest of our mechanisms for each, r²SCAN+rVV10 was off by 0.33 eV on average (98% of their mean size), and too low in each. On the same structures the error was 0.26 eV (77%) in HSE06-D3(BJ), 0.21 eV (62%) in rev-vdW-DF2, 0.19 eV (57%) in RPBE. An apparent activation energy of sticking is only a rough measure of the saddle's energy from the gas. RPBE has no dispersion term, so can put a state that dispersion binds, as it does a large adsorbed molecule, far too high. The methods' agreement is therefore also counted without it. A value “on a cluster” is a hybrid's on the slab, corrected to the named method on a cluster that is cut from it, and so isn't independent of that hybrid's."}, {"for": ["none"], "about": "Plane-wave PAW DFT on slabs in the DFT code, with no zero-point terms. A learned potential proposed the structures, r²SCAN+rVV10 converged them, and any other method is a single point on those. This sort of step missed our check against measurements. Against 3 measured activation energies of hydrides' and HCl's sticking on Si(001) and Ge(001), with zero-point terms added and the lowest of our mechanisms for each, r²SCAN+rVV10 was off by 0.33 eV on average (98% of their mean size), and too low in each. On the same structures the error was 0.26 eV (77%) in HSE06-D3(BJ), 0.21 eV (62%) in rev-vdW-DF2, 0.19 eV (57%) in RPBE. An apparent activation energy of sticking is only a rough measure of the saddle's energy from the gas. RPBE has no dispersion term, so can put a state that dispersion binds, as it does a large adsorbed molecule, far too high. The methods' agreement is therefore also counted without it."}], "members": [{"member": "H", "r²SCAN+rVV10": 0.21, "CCSD(T) on a cluster": 0.48, "HSE06-D3(BJ)": 0.22, "rev-vdW-DF2": 0.27, "RPBE": 0.31, "ωB97M-V on a cluster": 0.3}, {"member": "none", "note": "Its own record lists a doubt.", "r²SCAN+rVV10": 0.38, "HSE06-D3(BJ)": 0.37, "rev-vdW-DF2": 0.43, "RPBE": 0.29}], "agreement": {"margin": 0.03, "all methods but CCSD(T) on a cluster and RPBE and ωB97M-V on a cluster": {"on_each_member's_sign": {"agree": 2, "disagree": 0}, "on_each_pair's_order": {"agree": 1, "disagree": 0}}, "all methods": {"on_each_member's_sign": {"agree": 2, "disagree": 0}, "on_each_pair's_order": {"agree": 0, "disagree": 0, "too_close_to_tell": 1}}, "HSE06-D3(BJ) against r²SCAN+rVV10": {"on_each_member's_sign": {"agree": 2, "disagree": 0}, "on_each_pair's_order": {"agree": 1, "disagree": 0}, "mean_difference": 0.0, "mean_absolute_difference_as_percent_of_the_mean_size": 3.4, "mean_absolute_difference_in_changes_between_members_as_percent_of_their_mean_size": 11.8}, "rev-vdW-DF2 against r²SCAN+rVV10": {"on_each_member's_sign": {"agree": 2, "disagree": 0}, "on_each_pair's_order": {"agree": 1, "disagree": 0}, "mean_difference": 0.055, "mean_absolute_difference_as_percent_of_the_mean_size": 18.6, "mean_absolute_difference_in_changes_between_members_as_percent_of_their_mean_size": 5.9}, "RPBE against r²SCAN+rVV10": {"on_each_member's_sign": {"agree": 2, "disagree": 0}, "on_each_pair's_order": {"agree": 0, "disagree": 0, "too_close_to_tell": 1}, "mean_difference": 0.005, "mean_absolute_difference_as_percent_of_the_mean_size": 32.2, "mean_absolute_difference_in_changes_between_members_as_percent_of_their_mean_size": 111.8}}}, {"quantity": "the saddle's energy from the gas, in eV", "methods_and_checks": [{"for": ["H"], "about": "Plane-wave PAW DFT on slabs in the DFT code, with no zero-point terms. A learned potential proposed the structures, r²SCAN+rVV10 converged them, and any other method is a single point on those. This sort of step missed our check against measurements. Against 3 measured activation energies of hydrides' and HCl's sticking on Si(001) and Ge(001), with zero-point terms added and the lowest of our mechanisms for each, r²SCAN+rVV10 was off by 0.33 eV on average (98% of their mean size), and too low in each. On the same structures the error was 0.26 eV (77%) in HSE06-D3(BJ), 0.21 eV (62%) in rev-vdW-DF2, 0.19 eV (57%) in RPBE. An apparent activation energy of sticking is only a rough measure of the saddle's energy from the gas. RPBE has no dispersion term, so can put a state that dispersion binds, as it does a large adsorbed molecule, far too high. The methods' agreement is therefore also counted without it. A value “on a cluster” is a hybrid's on the slab, corrected to the named method on a cluster that is cut from it, and so isn't independent of that hybrid's."}, {"for": ["none"], "about": "Plane-wave PAW DFT on slabs in the DFT code, with no zero-point terms. A learned potential proposed the structures, r²SCAN+rVV10 converged them, and any other method is a single point on those. This sort of step missed our check against measurements. Against 3 measured activation energies of hydrides' and HCl's sticking on Si(001) and Ge(001), with zero-point terms added and the lowest of our mechanisms for each, r²SCAN+rVV10 was off by 0.33 eV on average (98% of their mean size), and too low in each. On the same structures the error was 0.26 eV (77%) in HSE06-D3(BJ), 0.21 eV (62%) in rev-vdW-DF2, 0.19 eV (57%) in RPBE. An apparent activation energy of sticking is only a rough measure of the saddle's energy from the gas. RPBE has no dispersion term, so can put a state that dispersion binds, as it does a large adsorbed molecule, far too high. The methods' agreement is therefore also counted without it."}], "members": [{"member": "H", "r²SCAN+rVV10": -0.02, "CCSD(T) on a cluster": 0.2, "HSE06-D3(BJ)": -0.12, "rev-vdW-DF2": 0.03, "RPBE": 0.31, "ωB97M-V on a cluster": -0.01}, {"member": "none", "note": "Its own record lists a doubt.", "r²SCAN+rVV10": -0.06, "HSE06-D3(BJ)": -0.19, "rev-vdW-DF2": 0.02, "RPBE": 0.29}], "agreement": {"margin": 0.03, "all methods but CCSD(T) on a cluster and RPBE and ωB97M-V on a cluster": {"on_each_member's_sign": {"agree": 0, "disagree": 0, "too_close_to_tell": 2}, "on_each_pair's_order": {"agree": 0, "disagree": 0, "too_close_to_tell": 1}}, "all methods": {"on_each_member's_sign": {"agree": 0, "disagree": 2}, "on_each_pair's_order": {"agree": 0, "disagree": 0, "too_close_to_tell": 1}}, "HSE06-D3(BJ) against r²SCAN+rVV10": {"on_each_member's_sign": {"agree": 1, "disagree": 0, "too_close_to_tell": 1}, "on_each_pair's_order": {"agree": 1, "disagree": 0}, "mean_difference": -0.115, "mean_absolute_difference_as_percent_of_the_mean_size": 287.5, "mean_absolute_difference_in_changes_between_members_as_percent_of_their_mean_size": 75.0}, "rev-vdW-DF2 against r²SCAN+rVV10": {"on_each_member's_sign": {"agree": 0, "disagree": 0, "too_close_to_tell": 2}, "on_each_pair's_order": {"agree": 0, "disagree": 0, "too_close_to_tell": 1}, "mean_difference": 0.065, "mean_absolute_difference_as_percent_of_the_mean_size": 162.5, "mean_absolute_difference_in_changes_between_members_as_percent_of_their_mean_size": 75.0}, "RPBE against r²SCAN+rVV10": {"on_each_member's_sign": {"agree": 0, "disagree": 1, "too_close_to_tell": 1}, "on_each_pair's_order": {"agree": 0, "disagree": 0, "too_close_to_tell": 1}, "mean_difference": 0.34, "mean_absolute_difference_as_percent_of_the_mean_size": 850.0, "mean_absolute_difference_in_changes_between_members_as_percent_of_their_mean_size": 50.0}}}, {"quantity": "the adsorption energy, in eV", "methods_and_checks": [{"for": ["H"], "about": "Plane-wave PAW DFT on slabs in the DFT code, with no zero-point terms. A learned potential proposed the structures, r²SCAN+rVV10 converged them, and any other method is a single point on those. This sort of step missed our check against measurements. Against 3 measured activation energies of hydrides' and HCl's sticking on Si(001) and Ge(001), with zero-point terms added and the lowest of our mechanisms for each, r²SCAN+rVV10 was off by 0.33 eV on average (98% of their mean size), and too low in each. On the same structures the error was 0.26 eV (77%) in HSE06-D3(BJ), 0.21 eV (62%) in rev-vdW-DF2, 0.19 eV (57%) in RPBE. An apparent activation energy of sticking is only a rough measure of the saddle's energy from the gas. RPBE has no dispersion term, so can put a state that dispersion binds, as it does a large adsorbed molecule, far too high. The methods' agreement is therefore also counted without it. A value “on a cluster” is a hybrid's on the slab, corrected to the named method on a cluster that is cut from it, and so isn't independent of that hybrid's."}, {"for": ["none"], "about": "Plane-wave PAW DFT on slabs in the DFT code, with no zero-point terms. A learned potential proposed the structures, r²SCAN+rVV10 converged them, and any other method is a single point on those. This sort of step missed our check against measurements. Against 3 measured activation energies of hydrides' and HCl's sticking on Si(001) and Ge(001), with zero-point terms added and the lowest of our mechanisms for each, r²SCAN+rVV10 was off by 0.33 eV on average (98% of their mean size), and too low in each. On the same structures the error was 0.26 eV (77%) in HSE06-D3(BJ), 0.21 eV (62%) in rev-vdW-DF2, 0.19 eV (57%) in RPBE. An apparent activation energy of sticking is only a rough measure of the saddle's energy from the gas. RPBE has no dispersion term, so can put a state that dispersion binds, as it does a large adsorbed molecule, far too high. The methods' agreement is therefore also counted without it."}], "members": [{"member": "H", "r²SCAN+rVV10": -0.23, "CCSD(T) on a cluster": -0.28, "HSE06-D3(BJ)": -0.34, "rev-vdW-DF2": -0.24, "RPBE": 0.17, "ωB97M-V on a cluster": -0.31}, {"member": "none", "note": "Its own record lists a doubt.", "r²SCAN+rVV10": -0.44, "HSE06-D3(BJ)": -0.56, "rev-vdW-DF2": -0.41, "RPBE": 0.04}], "agreement": {"margin": 0.03, "all methods but CCSD(T) on a cluster and RPBE and ωB97M-V on a cluster": {"on_each_member's_sign": {"agree": 2, "disagree": 0}, "on_each_pair's_order": {"agree": 1, "disagree": 0}}, "all methods": {"on_each_member's_sign": {"agree": 0, "disagree": 2}, "on_each_pair's_order": {"agree": 1, "disagree": 0}}, "HSE06-D3(BJ) against r²SCAN+rVV10": {"on_each_member's_sign": {"agree": 2, "disagree": 0}, "on_each_pair's_order": {"agree": 1, "disagree": 0}, "mean_difference": -0.115, "mean_absolute_difference_as_percent_of_the_mean_size": 34.3, "mean_absolute_difference_in_changes_between_members_as_percent_of_their_mean_size": 4.8}, "rev-vdW-DF2 against r²SCAN+rVV10": {"on_each_member's_sign": {"agree": 2, "disagree": 0}, "on_each_pair's_order": {"agree": 1, "disagree": 0}, "mean_difference": 0.01, "mean_absolute_difference_as_percent_of_the_mean_size": 6.0, "mean_absolute_difference_in_changes_between_members_as_percent_of_their_mean_size": 19.0}, "RPBE against r²SCAN+rVV10": {"on_each_member's_sign": {"agree": 0, "disagree": 2}, "on_each_pair's_order": {"agree": 1, "disagree": 0}, "mean_difference": 0.44, "mean_absolute_difference_as_percent_of_the_mean_size": 131.3, "mean_absolute_difference_in_changes_between_members_as_percent_of_their_mean_size": 38.1}}}, {"quantity": "the reaction energy, in eV", "methods_and_checks": [{"for": ["H"], "about": "Plane-wave PAW DFT on slabs in the DFT code, with no zero-point terms. A learned potential proposed the structures, r²SCAN+rVV10 converged them, and any other method is a single point on those. This sort of step missed our check against measurements. Against 3 measured activation energies of hydrides' and HCl's sticking on Si(001) and Ge(001), with zero-point terms added and the lowest of our mechanisms for each, r²SCAN+rVV10 was off by 0.33 eV on average (98% of their mean size), and too low in each. On the same structures the error was 0.26 eV (77%) in HSE06-D3(BJ), 0.21 eV (62%) in rev-vdW-DF2, 0.19 eV (57%) in RPBE. An apparent activation energy of sticking is only a rough measure of the saddle's energy from the gas. RPBE has no dispersion term, so can put a state that dispersion binds, as it does a large adsorbed molecule, far too high. The methods' agreement is therefore also counted without it. A value “on a cluster” is a hybrid's on the slab, corrected to the named method on a cluster that is cut from it, and so isn't independent of that hybrid's."}, {"for": ["none"], "about": "Plane-wave PAW DFT on slabs in the DFT code, with no zero-point terms. A learned potential proposed the structures, r²SCAN+rVV10 converged them, and any other method is a single point on those. This sort of step missed our check against measurements. Against 3 measured activation energies of hydrides' and HCl's sticking on Si(001) and Ge(001), with zero-point terms added and the lowest of our mechanisms for each, r²SCAN+rVV10 was off by 0.33 eV on average (98% of their mean size), and too low in each. On the same structures the error was 0.26 eV (77%) in HSE06-D3(BJ), 0.21 eV (62%) in rev-vdW-DF2, 0.19 eV (57%) in RPBE. An apparent activation energy of sticking is only a rough measure of the saddle's energy from the gas. RPBE has no dispersion term, so can put a state that dispersion binds, as it does a large adsorbed molecule, far too high. The methods' agreement is therefore also counted without it."}], "members": [{"member": "H", "r²SCAN+rVV10": -2.25, "CCSD(T) on a cluster": -2.17, "HSE06-D3(BJ)": -2.34, "rev-vdW-DF2": -2.07, "RPBE": -1.81, "ωB97M-V on a cluster": -2.33}, {"member": "none", "note": "Its own record lists a doubt.", "r²SCAN+rVV10": -2.14, "HSE06-D3(BJ)": -2.24, "rev-vdW-DF2": -1.93, "RPBE": -1.65}], "agreement": {"margin": 0.03, "all methods but CCSD(T) on a cluster and RPBE and ωB97M-V on a cluster": {"on_each_member's_sign": {"agree": 2, "disagree": 0}, "on_each_pair's_order": {"agree": 1, "disagree": 0}}, "all methods": {"on_each_member's_sign": {"agree": 2, "disagree": 0}, "on_each_pair's_order": {"agree": 1, "disagree": 0}}, "HSE06-D3(BJ) against r²SCAN+rVV10": {"on_each_member's_sign": {"agree": 2, "disagree": 0}, "on_each_pair's_order": {"agree": 1, "disagree": 0}, "mean_difference": -0.095, "mean_absolute_difference_as_percent_of_the_mean_size": 4.3, "mean_absolute_difference_in_changes_between_members_as_percent_of_their_mean_size": 9.1}, "rev-vdW-DF2 against r²SCAN+rVV10": {"on_each_member's_sign": {"agree": 2, "disagree": 0}, "on_each_pair's_order": {"agree": 1, "disagree": 0}, "mean_difference": 0.195, "mean_absolute_difference_as_percent_of_the_mean_size": 8.9, "mean_absolute_difference_in_changes_between_members_as_percent_of_their_mean_size": 27.3}, "RPBE against r²SCAN+rVV10": {"on_each_member's_sign": {"agree": 2, "disagree": 0}, "on_each_pair's_order": {"agree": 1, "disagree": 0}, "mean_difference": 0.465, "mean_absolute_difference_as_percent_of_the_mean_size": 21.2, "mean_absolute_difference_in_changes_between_members_as_percent_of_their_mean_size": 45.5}}}]}